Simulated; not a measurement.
{"formula": "PtAg5", "space_group": "Cmmm", "property": "plasma frequency and Fermi velocity", "method": {"name": "r²SCAN", "program": "The DFT code and BoltzTraP2 26.3.1", "known_error": "In our tests on 28 metals, its plasma frequencies missed the measured ones by 13% in the median and were mostly too high, most of all in the magnets Fe and FeSn, at 1.7 and 2.6 times the measured."}, "notes": ["BoltzTraP2 interpolated the bands from 342 irreducible k-points. The sums over the Fermi surface are at 300 K, without spin–orbit coupling. The plasma frequency is Drude's, unscreened. All electrons are taken to have one mean free path λ, which isn't calculated. Correlations that make electrons heavier are left out."], "values": {"plasma_frequency_eV": 6.73, "rms_fermi_velocity_1e5_m_per_s": 10.9, "resistivity_times_mean_free_path_1e-16_ohm_m2": 12.6, "lowest_plasma_frequency_eV": 6.36, "highest_plasma_frequency_eV": 6.9, "resistivity_times_mean_free_path_along_best_axis_1e-16_ohm_m2": 11.7, "resistivity_times_mean_free_path_along_worst_axis_1e-16_ohm_m2": 13.8}, "structure": {"cell": {"a": 4.079, "b": 12.133, "c": 4.083}, "sites": [["Pt", "2a", 0, 0, 0], ["Ag", "2c", 0.5, 0, 0.5], ["Ag", "4i", 0, 0.3344, 0], ["Ag", "4j", 0, 0.1645, 0.5]], "relaxed_in": "r²SCAN", "starting_structure": "a calculated one from the Alexandria database"}, "ground_state": {"method": "r²SCAN", "program": "dft", "energy_above_hull_meV_per_atom": 14, "magnetic_order": "none"}, "notes_on_the_results": {"notes": ["The plasma frequency is 6.90 eV along b, 6.89 along c and 6.36 along a, with a root mean square of 6.73. On their own k-mesh, these sums have 0.24 states per eV and atom at the Fermi level.", "The resistivity times λ is 11.7 × 10⁻¹⁶ Ω m² along b, 12.4 along c and 13.8 along a, with a harmonic mean of 12.6."]}, "run_times": {"this_property": ["r²SCAN single point with band energies (6 atoms, 480 k-points, bands at 136 k-points): 19 s on 4 vCPUs (Intel Xeon).", "r²SCAN single point with band energies, 2 runs (6 atoms, 480 k-points): 9 s (bands at 320 k-points) and 10 s (bands at 342 k-points) on 16 vCPUs (Intel Xeon).", "BoltzTraP2, band interpolation and Boltzmann transport, 2 runs (6 atoms, 5 bands): 11 s (136 irreducible k-points) and 15 s (342 irreducible k-points) on 4 vCPUs (AMD EPYC).", "Together these used 8.1 vCPU-minutes."]}}